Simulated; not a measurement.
{"formula": "BaSr8As6", "space_group": "R-3", "property": "refractive index and optical absorption", "method": {"name": "r²SCAN+rVV10 by independent particles, moved to HSE06's gap, without excitons, local fields, phonons or spin–orbit coupling", "program": "dft", "known_error": "In our tests on 54 crystals with direct gaps over 1.2 eV, it missed the refractive index measured below the gap by 3% on average, while Abbe numbers were about a quarter too high, and absorption near the edge was often only half the measured."}, "notes": ["The onsets share the error of HSE06's gap. In our tests on 150 semiconductors to which it gave 1 to 4 eV, HSE06 missed the measured gap by 0.3 eV on average, and was up to about 1 eV too narrow in ionic ones."], "caution": "Some of these results are doubtful; see the notes after them.", "values": {"refractive_index_at_long_wavelengths": 2.75, "electronic_permittivity": 7.55, "refractive_index_at_589_nm": 3.62, "refractive_index_at_589_nm_by_polarisation": {"across c": 3.77, "along c": 3.3}, "birefringence_at_long_wavelengths": 0.023, "birefringence_at_589_nm": 0.477, "abbe_number": null, "onset_of_direct_absorption_at_1_per_μm_eV": 1.74, "onset_above_band_gap_eV": 0.41, "onset_of_direct_absorption_at_10_per_μm_eV": 2.13, "direct_absorption_at_589_nm_per_μm": 8.2, "efficiency_of_an_ideal_solar_cell_0.5_μm_thick_by_direct_absorption_percent": 21.3}, "structure": {"cell": {"a": 9.054, "c": 20.984}, "sites": [["Ba", "3a", 0, 0, 0], ["Sr", "6c", 0, 0, 0.3328], ["Sr", "18f", 0.001, 0.3357, 0.774], ["As", "18f", 0.001, 0.3386, 0.9258]], "relaxed_in": "r²SCAN+rVV10", "starting_structure": "a calculated one from the Alexandria database"}, "ground_state": {"method": "r²SCAN+rVV10", "program": "dft", "energy_above_hull_meV_per_atom": 24, "magnetic_order": "none"}, "notes_on_the_results": {"notes": ["Every transition is moved up by 0.14 eV, which makes the least direct gap 1.54 eV, as in HSE06. The band gap in HSE06 is 1.33 eV, and without phonons nothing is absorbed between the two.", "The transition across r²SCAN+rVV10's least direct gap, at Γ, is allowed: its Kane energy 2|p|²/m is 1.61 eV, as a mean over polarisations (0.00 across c and 4.8 along c).", "Some polarisation reaches 1 per μm at 1.59 eV, and at 1.95 eV all of them do, a spread of 0.36 eV. By axis, it is first reached at 1.95 eV across c and 1.59 eV along c.", "Up to 9 eV, the mean ε₂, smoothed, has peaks of 10 at 3.5 eV and 7.9 at 6.1 eV.", "Light of 589 nm lies above the direct gap, so the index there is the real part of a complex one, which we haven't tested and which can change fast with the wavelength. The mean index rises by 0.0272 from 656 to 486 nm, for an Abbe number of 96.4, which doesn't count, since the crystal absorbs at or near those wavelengths.", "Sunlight (AM1.5G) offers 35.3 mA/cm² above the band gap of 1.33 eV, of which a film 500 nm thick on a mirror, with no reflection at its front, absorbs 22.6 by direct transitions. With only the radiative loss of a perfect absorber with that gap, a film's efficiency would be 21.3%.", "The remaining notes are on the crystal's structure and ground state.", "At its size, the gap in r²SCAN+rVV10 is typically 20 to 40% too narrow, by our tests, and can be under half the real one."]}, "run_times": {"this_property": ["HSE06 single point with band energies (15 atoms, 3×3×3 k-mesh, bands at 4 k-points): 39 s on 16 vCPUs (AMD EPYC).", "r²SCAN+rVV10 single point with independent-particle optics, 2 runs (15 atoms, 50 k-points): 44 s (1 k-point for the optics, 70 empty bands) and 13 min (131 empty bands) on 4 vCPUs (AMD EPYC).", "Together these used 64 vCPU-minutes."]}}